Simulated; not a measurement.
{"formula": "YMg6Zr", "space_group": "P-6m2", "property": "electric field gradients and quadrupole couplings", "method": {"name": "r²SCAN", "program": "dft", "known_error": "In our tests on 74 crystals, 83 quadrupole couplings of various elements lay typically 10% from the measured ones, and within 25% four times in five, though small ones can be far off."}, "notes": ["The gradients are for atoms at rest. Vzz is the tensor's principal value of largest size. A coupling is the size of eQVzz/h, for the isotope's tabulated quadrupole moment Q (Stone, IAEA, INDC(NDS)-0833, 2021). A site's number counts its element's sites in the structure's order."], "caution": "Some of these results are doubtful; see the notes after them.", "structure": {"cell": {"a": 6.492, "c": 5.104}, "sites": [["Y", "1a", 0, 0, 0], ["Mg", "3j", 0.4978, 0.5022, 0], ["Mg", "3k", 0.829, 0.171, 0.5], ["Zr", "1d", "1/3", "2/3", 0.5]], "relaxed_in": "r²SCAN", "starting_structure": "a calculated one from the Alexandria database"}, "values": {"sites": {"Y": {"Vzz_1e21_V_per_m2": 2.19, "asymmetry": 0.0}, "Mg1": {"Vzz_1e21_V_per_m2": 0.71, "asymmetry": 0.65, "Vzz_axis": "at right angles to c", "isotope": "25Mg", "quadrupole_coupling_size_MHz": 3.42, "highest_NQR_line_MHz": 0.957}, "Mg2": {"Vzz_1e21_V_per_m2": -1.22, "asymmetry": 0.7, "Vzz_axis": "at right angles to c (towards a neighbouring Zr)", "isotope": "25Mg", "quadrupole_coupling_size_MHz": 5.88, "highest_NQR_line_MHz": 1.63}, "Zr": {"Vzz_1e21_V_per_m2": 3.84, "asymmetry": 0.0, "isotope": "91Zr", "quadrupole_coupling_size_MHz": 16.3, "highest_NQR_line_MHz": 4.9}}}, "ground_state": {"method": "r²SCAN", "program": "dft", "energy_above_hull_meV_per_atom": 43, "magnetic_order": "none"}, "notes_on_the_results": {"notes": ["At Y and Zr, a coarser mesh of k-points may change the gradient by up to a quarter, or by 0.04 × 10²¹ V/m² where it is small.", "The remaining notes are on the crystal's structure and ground state.", "Another structure of this formula, one from the Materials Project in space group P4/mmm, lies 23 meV per atom below the crystal."]}, "run_times": {"this_property": ["r²SCAN single point with electric field gradients (8 atoms, 2,704 k-points): 26 s on 16 vCPUs (Intel Xeon).", "r²SCAN single point with electric field gradients (8 atoms, 1,300 k-points): 33 s on 4 vCPUs (Intel Xeon).", "Together these used 9.1 vCPU-minutes."]}}